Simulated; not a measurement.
{"formula": "Ba2PdS3", "space_group": "Immm", "property": "band gap", "method": {"name": "HSE06, without phonons or spin–orbit coupling, but for the values that name the coupling", "program": "dft", "known_error": "In our tests on nine compounds of Pd, Pt or Ir without moments, none an oxide, fluoride or chloride, HSE06 missed the measured gap by 0.3 eV on average, either way."}, "notes": ["The change that spin–orbit coupling makes to the gap is from HSE06 made self-consistent with it.", "Coordinates of k are in the reciprocal axes of the conventional cell."], "structure": {"cell": {"a": 4.353, "b": 4.744, "c": 15.554}, "sites": [["Ba", "4i", 0, 0, 0.3553], ["Pd", "2a", 0, 0, 0], ["S", "2d", 0.5, 0, 0.5], ["S", "4i", 0, 0, 0.1541]], "relaxed_in": "r²SCAN+rVV10", "starting_structure": "a calculated one from the Open Quantum Materials Database"}, "values": {"band_gap_eV": 0.41, "gap_type": "indirect", "valence_top_at": "zone-boundary point k = (0, 0.5, 0.5)", "conduction_bottom_at": "Γ", "least_direct_gap_eV": 0.66, "least_direct_gap_at": "Γ", "band_gap_with_spin_orbit_eV": 0.41, "least_direct_gap_with_spin_orbit_eV": 0.66}, "ground_state": {"method": "r²SCAN+rVV10", "program": "dft", "energy_above_hull_meV_per_atom": 51, "band_gap_eV": 0.0, "magnetic_order": "none"}, "run_times": {"this_property": ["HSE06 single point with band energies, 4 runs (6 atoms): from 43 s (72 k-points, bands at 3 k-points) to 1.8 min (144 k-points, bands at 4 k-points) on 16 vCPUs (AMD EPYC), summing to 5.2 min.", "HSE06 single point, 2 runs (6 atoms): 27 s (72 k-points) and 41 s (144 k-points) on 16 vCPUs (AMD EPYC).", "r²SCAN+SOC single point with band energies (6 atoms, 200 k-points, with a search for the band edges): 86 s on 16 vCPUs (AMD EPYC).", "HSE06+SOC single point with band energies, 2 runs (6 atoms, 72 k-points): 3.1 min (bands at 1 k-point) and 5.0 min (bands at 4 k-points) on 16 vCPUs.", "r²SCAN single point, 2 runs (6 atoms): 5 s (64 k-points) and 21 s (576 k-points) on 4 vCPUs (AMD EPYC).", "r²SCAN single point with band energies (6 atoms, 288 k-points, bands at 249 k-points): 10 s on 16 vCPUs (AMD EPYC).", "Together these used 4.3 vCPU-hours."]}}